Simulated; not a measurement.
{"formula": "BaPd(SO4)2", "space_group": "C2/m", "property": "point defect", "of": {"defect": "Y on Ba's site"}, "method": {"name": "HSE06 supercell at one k-point, with the atoms held where r²SCAN left them after a search in PBEsol, and corrected for its size", "program": "VASP 6.6.1, with our DFT code for the band gap and the permittivities, and pydefect 0.10.1 for the correction"}, "notes": ["Charges from +1 to −1 were calculated, in a supercell of 48 atoms whose images lie 9.6 Å apart. There, at one mean-value k-point, away from Γ, VASP relaxed eleven defect structures with PBEsol, and then, with r²SCAN, the best at each charge that the defect held. A relaxation stops, often at its first step in the second functional, once it is predicted to gain under 4 meV more in the first or 8 meV in the second, and that gain is counted. One that runs out of steps may have up to 50 meV left. The size correction (after Kumagai and Oba) uses a static permittivity of 4.9 to 8.3 by axis.", "Only the nearest neighbours are listed, so longer bonds may be left out.", "In such a compound of Pd, HSE06's gap may be too wide as well as too narrow, and the levels' depths err with it.", "The remaining notes are on the crystal's structure and ground state.", "In our tests on compounds of Rh, Ir, Pd, Pt or Au with oxygen or a halogen, the gap in r²SCAN was typically 30 to 50% narrower than HSE06's, which may itself be too wide."], "caution": "Some of these results are doubtful; see the notes after them.", "values": {"host_band_gap_eV": 3.33, "stable_charges": [1, 0], "transition_levels": [{"charges": "+1/0", "above_valence_band_eV": 1.59, "below_conduction_band_eV": 1.73}]}, "structure": {"cell": {"a": 10.408, "b": 5.069, "c": 8.14, "beta": 118.7}, "sites": [["Ba", "2a", 0, 0, 0], ["Pd", "2c", 0, 0, 0.5], ["S", "4i", 0.406, 0, 0.232], ["O", "4i", 0.285, 0, 0.2724], ["O", "4i", 0.3637, 0, 0.0317], ["O", "8j", 0.0027, 0.2606, 0.314]], "relaxed_in": "r²SCAN", "starting_structure": "a calculated one from the Alexandria database"}, "ground_state": {"method": "r²SCAN", "program": "our DFT code", "energy_above_hull_meV_per_atom": 25, "magnetic_order": "none"}, "notes_on_the_results": {"notes": ["VASP then ran HSE06 on two of the defect's structures and on the perfect cell, with the atoms held. Those are the states that were stable in r²SCAN or might become so, and the hybrid hasn't tested any other charge. The valence-band top is the perfect cell's highest level, moved by r²SCAN's step from its k-point to the true top, and the gap of 3.3 eV is HSE06's by our DFT code.", "As the Fermi level rises through the gap, the defect's charge goes from +1 to 0. (+1/0) lies 1.59 eV above the valence-band top and 1.73 eV below the conduction-band bottom. No negative state was found to be stable in the gap.", "Counting from the valence-band top, the study from r²SCAN's energies, in the same gap, has (+1/0) at 1.65 eV.", "At a charge of +1, it has 8 O at 2.33 to 2.79 Å, where Ba had 10 O at 2.72 to 2.98 Å (of which 2 O are now 3.66 to 3.69 Å away), and lies 0.3 Å off the site, and 3 O atoms have moved 0.7 to 0.9 Å off their sites. At a charge of 0, with one unpaired electron and 88% of the atoms' spin on one Pd, it has 8 O at 2.26 to 2.80 Å, where Ba had 10 O at 2.72 to 2.98 Å (of which 2 O are now 3.74 to 3.79 Å away), and lies 0.5 Å off the site, and one O atom has moved 1.2 Å towards the defect's site.", "At a charge of −1 the extra electrons spread widely from each of the search's usual starting structures that settled in PBEsol, whose conduction band lies too low. So four distorted starting structures were relaxed again at a k-point where that band lies 0.09 eV higher. The lowest structure that kept those electrons localised gave no such state back at the usual k-point, with its atoms held. A DX centre isn't ruled out."], "on_the_method": {"known_error": "Twenty donors' levels were 0.13 eV from measured ones on average, but the eight deeper than 0.1 eV were 0.3 off and the worst 1.2."}}, "run_times": {"this_property": ["Our DFT code, r²SCAN single point (12 atoms, 60 k-points): 12 s on 4 vCPUs (Intel Xeon).", "Our DFT code, HSE06 single point with band energies (12 atoms, 60 k-points, bands at 2 k-points): 52 s on 16 vCPUs (Intel Xeon).", "Our DFT code, r²SCAN single point with band energies (12 atoms, 100 k-points, bands at 4 k-points): 12 s on 4 vCPUs (Intel Xeon).", "Our DFT code, r²SCAN DFPT Γ-point phonons, permittivity and Born charges with their ground state (12 atoms, 100 k-points, further k-points of its own for the field's response): 56 s on 16 vCPUs (Intel Xeon).", "pydefect, finite-size charge corrections, 12 runs: 2 to 4 s each on 4 vCPUs (AMD EPYC), summing to 30 s.", "Its runs, timed or not, include those on the perfect crystal, and the semilocal search for the defect's structures."]}}